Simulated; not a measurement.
{"formula": "MgPd2ZnGa", "space_group": "P2_1/m", "property": "optical response and colour of a metal", "method": {"name": "r²SCAN", "program": "dft", "known_error": "In our tests on 21 metals, its reflectance near 633 nm missed the measured one by 4 percentage points in the median, but by 19 to 28 in copper, TiN and AuAl₂, and in an earlier test by 38 in VN."}, "notes": ["The spectrum is that of independent particles, without local fields or spin–orbit coupling. The free electrons' damping isn't calculated, but taken as 0.1 eV. The transitions between bands are smeared by 0.1 eV, and their lifetimes, which would smooth peaks and dips, are left out.", "A reflectance is a flat surface's at normal incidence, and the colour is that of its mirror reflection in daylight. They and ε are means over polarisations. The film is free-standing and has that mean ε, and the sunlight is AM1.5G. The sphere is far smaller than the wavelength, and a value for a range is a mean over photon energy.", "The lowest plasmon is taken as the first energy at which ε₁ rises through zero with an ε₂ under 2, or under 5 if that zero is sharp. The strongest peak of energy loss can lie far higher. Over 8 eV ε₁ often grazes zero, so the plasmon can be many eV wide, and another zero could have counted. Its energy hasn't been tested against measurement."], "values": {"unscreened_plasma_energy_of_free_electrons_eV": 5.99, "least_unscreened_plasma_energy_over_polarisations_eV": 5.03, "polarisation_of_plasmon_and_onset": "in the direction in which the crystal conducts best", "lowest_plasmon_eV": 15.11, "interband_onset_eV": null, "reflectance_percent": {"450 nm": 47, "550 nm": 56, "633 nm": 64, "650 nm": 66}, "permittivity_at_633_nm": {"ε1": -8.9, "ε2": 12}, "interband_ε2": {"0.5 eV": 50, "0.75 eV": 34, "1 eV": 31, "1.25 eV": 25, "1.5 eV": 17, "2 eV": 11, "3 eV": 11, "5 eV": 7.2}, "plasmonic_quality_−ε1/ε2_at_633_nm": 0.75, "colour_CIELAB": {"L*": 80, "a*": 3, "b*": 8, "C*": 9}, "sunlight_absorbed_by_an_opaque_piece_percent": 33, "daylight_through_a_10_nm_film_percent": 36, "width_of_hyperbolic_range_eV": 0.0, "absorption_of_a_small_sphere_in_water_um2_per_um3": {"400 to 700 nm": 22, "700 to 1350 nm": 4.5}, "mean_interband_ε2_from_800_to_2500_nm": 30}, "structure": {"cell": {"a": 5.832, "b": 4.055, "c": 6.382, "beta": 96.19}, "sites": [["Mg", "2e", 0.2476, 0.25, 0.2393], ["Pd", "2e", 0.0375, 0.25, 0.822], ["Pd", "2e", 0.4711, 0.25, 0.6639], ["Zn", "2e", 0.6724, 0.25, 0.0503], ["Ga", "2e", 0.8152, 0.25, 0.4405]], "relaxed_in": "r²SCAN", "starting_structure": "a calculated one from the Alexandria database"}, "ground_state": {"method": "r²SCAN", "program": "dft", "energy_above_hull_meV_per_atom": 40, "magnetic_order": "none"}, "notes_on_the_results": {"notes": ["The free electrons' plasma energy is 5.99 eV (6.6 at 41° from a, 6.2 along b and 5.0 at 35° from c). The plasmon is given for light polarised in the direction in which the crystal conducts best. With the transitions between bands, the lowest plasmon lies at 15.11 eV, where that polarisation's ε₁ rises through zero and ε₂, with the free electrons' part, is 1.1.", "For light polarised in the direction in which the crystal conducts best, the ε₂ of the transitions between bands is already over 1 at 0.3 eV, the lowest energy that is looked at, so no onset is given. A clear window, in which it stays under 1 just above the plasmon, is looked for only where the plasmon lies under 5 eV.", "At 633 nm, by axis, ε is −12 + 11i along b, −11 + 11i at 42° from c and −3.2 + 13i at 35° from a. Depending on the polarisation, the reflectance runs from 54 to 71%, a contrast of 17 points.", "The absorption of a small sphere of it in water has no strong, clear peak between 0.5 and 5 eV, but rises to 71 μm² per μm³ by 5 eV. The sphere's plasmon needs ε₁ near −3.5 and a small ε₂.", "From 2.23 eV to 3.02 eV, ε₁ is negative for one polarisation and positive for another, and that is the widest of several such stretches. But to count as hyperbolic it has to be larger in size than ε₂ in both, and no such range is 0.05 eV wide. Within that stretch it comes nearest at 2.80 eV, where ε is −3.9 + 8.7i at 33° from c and 3.0 + 13i at 27° from a."]}, "run_times": {"this_property": ["r²SCAN single point with independent-particle optics (10 atoms, 392 k-points, 196-point k-mesh for the optics, 139 bands, k·p interpolation between the k-points): 2.3 min on 4 vCPUs (AMD EPYC)."]}}